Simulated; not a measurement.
{"formula": "CuZnRuO4", "space_group": "Imma", "property": "Bader charges", "method": {"name": "r²SCAN+U (U = 3 eV on Cu), with Bader's analysis of the density", "program": "our DFT code", "known_error": "In our tests on over 100 crystals, our DFT code's and VASP's mean charges of an element differed by 0.01 e in the median, and by about 0.3 e at most, in perchlorates, where our DFT code's match a calculation with all the electrons."}, "notes": ["A Bader charge is not an oxidation state: in a salt it's usually smaller, and in an alloy it also counts how the atoms share the space.", "Our own script averages the atoms' charges, and gives any maximum of the density on a bond between two like atoms of a non-metal or metalloid to those atoms.", "The remaining notes are on the crystal's structure and ground state.", "r²SCAN+U can choose the wrong magnetic order, or give one to a crystal that really has none.", "Where Cu is beyond divalent, the gap and the moments can be false: r²SCAN with a U gave both to LaCuO₃, whose films are paramagnetic metals (Wang et al., arXiv:2504.07369, 2025)."], "caution": "The crystal's structure or ground state is in some doubt; see the notes after the results.", "values": {"mean_charges_e": {"Cu": 1.19, "Zn": 1.35, "Ru": 1.85, "O": -1.1}, "mean_basin_volumes_Å3": {"Cu": 9.3, "Zn": 10.8, "Ru": 10.4, "O": 11.5}}, "structure": {"cell": {"a": 5.77, "b": 5.831, "c": 9.111}, "sites": [["Cu", "4c", 0.25, 0.25, 0.25], ["Zn", "4e", 0, 0.25, 0.6539], ["Ru", "4a", 0, 0, 0], ["O", "8h", 0, 0.0251, 0.2203], ["O", "8i", 0.2354, 0.25, 0.9819]], "relaxed_in": "r²SCAN+U (U = 3 eV on Cu)", "starting_structure": "a calculated one from the Alexandria database"}, "ground_state": {"method": "r²SCAN+U", "program": "our DFT code", "energy_above_hull_meV_per_atom": 43, "magnetic_order": "ferrimagnetic"}, "notes_on_the_results": {"notes": ["The remaining notes are on the crystal's structure and ground state.", "In its magnetic order, a distortion strains the crystal by up to 0.3% and shifts atoms by up to 0.03 Å, which is averaged out in the structure that is given.", "The crystal has moments on Ru, which has no U, and in our tests on such compounds so narrow a gap in r²SCAN+U was typically a seventh of HSE06's.", "The ground state leaves out spin–orbit coupling, which is strong on Ru, and can change or remove the moments, and with them the order and any gap."]}, "run_times": {"this_property": ["Our DFT code, r²SCAN+U single point with Bader charges (14 atoms, 245 k-points, spin-polarised): 30 s on 16 vCPUs (AMD EPYC)."]}}